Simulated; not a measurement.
{"formula": "Cu3CdTi4O12", "space_group": "Im-3", "property": "relaxed structure and ground state", "method": {"name": "r²SCANh", "program": "dft", "in_general": "The crystal is relaxed with density functional theory in a plane-wave PAW code, using r²SCANh, a hybrid of r²SCAN with a tenth of exact exchange, with spin. DFT starts from a learned potential's guess (PET-MAD or PET-OMat) where that lies near the starting structure, and from the starting structure too where the guess goes far. A few collinear magnetic orders are tried wherever a moment survives, and the relaxation keeps the starting symmetry unless such an order lowers it. All this is at 0 K, for perfectly ordered crystals, without zero-point energy, spin–orbit coupling, a Hubbard U or long-range dispersion forces. Here r²SCAN relaxes each crystal first and searches its magnetic orders. r²SCANh then relaxes it again on a coarser k-mesh, and its energy is corrected to the usual mesh by the change that r²SCAN shows between the two. That leaves an error of about 2 meV per atom in an insulator, and up to 20 in a metal. Where both functionals give a crystal no moments and a gap of over 0.15 eV, and r²SCAN shows that the coarser mesh displaces its structure, that is corrected in the same way."}, "values": {"volume_Å3_per_atom": 9.98, "density_g_per_cm3": 5.71, "band_gap_eV": 2.59, "least_direct_gap_eV": 2.71, "magnetic_order": "antiferromagnetic", "net_spin_moment_μB_per_formula_unit": 0.0, "largest_atomic_spin_moment_μB": 0.7}, "structure": {"cell": {"a": 7.364}, "sites": [["Cu", "6b", 0, 0.5, 0.5], ["Cd", "2a", 0, 0, 0], ["Ti", "8c", 0.25, 0.25, 0.25], ["O", "24g", 0, 0.179, 0.3043]], "relaxed_in": "r²SCANh", "starting_structure": "a measured one from the Crystallography Open Database", "before_relaxation": {"space_group": "Im-3", "cell": {"a": 7.39}, "sites": [["Cu", "6b", 0, 0.5, 0.5], ["Cd", "2a", 0, 0, 0], ["Ti", "8c", 0.25, 0.25, 0.25], ["O", "24g", 0, 0.173, 0.306]]}}, "measured": ["Measured at an unlisted temperature: a = 7.390 Å (Izvestiya Akademii Nauk SSSR, Neorganicheskie Materialy 27, 1991, 1991; COD 1536897). The relaxed volume is 1.1% smaller. In the measured cell, the relaxed fractional coordinates put every atom within 0.05 Å of its measured place."], "notes_on_the_results": {"notes": ["Relaxed Cu₃CdTi₄O₁₂: space group Im-3, 20 atoms in the primitive cell, 9.98 Å³ per atom, 5.71 g/cm³", "Neighbours: Cu has 8 O (4 at 1.95 and 4 at 2.77 Å) [CuO₄ square, angles 85 to 95°; 4 more O at 3.26 Å]. Cd has 12 O at 2.60 Å [CdO₁₂ icosahedron]. Ti has 6 O at 1.96 Å [TiO₆ octahedron]. O has 2 Cu at 1.95 and 2.77 Å, 2 Ti at 1.96 Å and 1 Cd at 2.60 Å. The shortest Cu–Ti distance is 3.19 Å, Cd–Ti 3.19 Å, Cu–Cu 3.68 Å, Cu–Cd 3.68 Å and Ti–Ti 3.68 Å.", "Formation energy: −2.383 eV per atom, from fcc Cu (space group Fm-3m), hcp Cd (space group P6_3/mmc), hcp Ti (space group P6_3/mmc) and O₂ molecules.", "Magnetism: antiferromagnetic, with no net moment. Spins are opposed in all of the Cu–Cu pairs at 3.68 Å and in none at 5.21 Å. The spins form alternating (111) layers, 2.1 Å apart. The moments within atomic spheres, whose radii are about 0.4 of each atom's shortest bond and so grow with it, are Cu ±0.70, O ±0.06 μB. r²SCAN searched the magnetic orders from five collinear starts, and its best with opposed spins was then relaxed in r²SCANh, as were parallel spins. In r²SCANh it lies 3.5 meV per Cu below them. In r²SCAN itself, the best order with opposed spins lies 6.8 meV per Cu below parallel spins.", "r²SCAN had relaxed the crystal to 10.07 Å³ per atom.", "Band gap (r²SCANh): 2.59 eV, indirect. The least direct gap is 2.71 eV. That is in the zone of the magnetic cell, which is twice as large as the crystal's primitive cell and folds its bands. On this structure r²SCAN's gap is 1.23 eV, and its least direct gap is 1.33 eV."]}, "run_times": {"this_calculation": ["r²SCAN single point, 9 runs: from 11 s (20 atoms, 4×4×4 k-mesh, light settings) to 40 s (40 atoms, 32 k-points, spin-polarised, light settings) on 4 vCPUs (Intel Xeon), summing to 3.3 min.", "r²SCAN single point, 3 runs (40 atoms, spin-polarised): from 12 s (32 k-points, light settings) to 19 s (108 k-points) on 16 vCPUs, summing to 47 s.", "r²SCAN relaxation (20 atoms, 5×5×5 k-mesh, spin-polarised, 5 steps): 13 s on 16 vCPUs (AMD EPYC).", "r²SCANh single point (40 atoms, 16 k-points, spin-polarised): 61 s on 32 vCPUs (AMD EPYC).", "r²SCANh single point (20 atoms, 32 k-points, spin-polarised): 29 s on 16 vCPUs (AMD EPYC).", "PBEsol+U single point, 4 runs (spin-polarised): from 9 s (20 atoms, 3×3×3 k-mesh) to 20 s (40 atoms, 2×2×2 k-mesh) on 4 vCPUs, summing to 51 s.", "PBEsol+U search for the lowest filling of the orbitals, 2 runs (spin-polarised, light settings): 9 s (40 atoms, 2×2×2 k-mesh) and 10 s (20 atoms, 3×3×3 k-mesh) on 4 vCPUs.", "r²SCANh single point (40 atoms, 16 k-points, spin-polarised): 3.5 min on 32 vCPUs (Intel Xeon).", "r²SCANh single point (20 atoms, 32 k-points, spin-polarised): 88 s on 16 vCPUs (Intel Xeon).", "r²SCANh relaxation (40 atoms, 16 k-points, spin-polarised, 5 steps): 1.8 min on 32 vCPUs (AMD EPYC).", "r²SCANh relaxation (20 atoms, 32 k-points, spin-polarised, 5 steps): 83 s on 16 vCPUs (Intel Xeon).", "r²SCAN single point with band energies, 2 runs (40 atoms, 5×5×5 k-mesh, spin-polarised): 13 s (bands at 10 k-points) and 21 s (bands at 17 k-points) on 16 vCPUs (AMD EPYC).", "r²SCANh single point with band energies (40 atoms, 3×3×3 k-mesh, bands at 3 k-points, spin-polarised): 86 s on 32 vCPUs (Intel Xeon).", "Together these used 5.7 vCPU-hours."]}}